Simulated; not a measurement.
{"formula": "V10Ge6C", "space_group": "P-31m", "property": "electric field gradients and quadrupole couplings", "method": {"name": "r²SCAN", "program": "dft", "known_error": "In our tests on 74 crystals, none a known magnet or with a U, 83 quadrupole couplings lay typically 10% from the measured ones, but small ones can be far off, and in four salts with nearly degenerate d orbitals Fe's Mössbauer splittings were mostly 1.6 to 3 times too large."}, "notes": ["The gradients are for atoms at rest. Vzz is the tensor's principal value of largest size. A coupling is the size of eQVzz/h, for the isotope's tabulated quadrupole moment Q (Stone, IAEA, INDC(NDS)-0833, 2021). A site's number counts its element's sites in the structure's order.", "The gradients are those of the magnetic state, whose order, uneven filling of the orbitals or slight distortion can give a site a gradient or an asymmetry that the structure's symmetry forbids. Where it makes a site's atoms differ, the largest is given. An NQR line leaves out the hyperfine field of that order, which would split it."], "caution": "Some of these results are doubtful; see the notes after them.", "structure": {"cell": {"a": 7.247, "c": 4.892}, "sites": [["V", "2c", "1/3", "2/3", 0], ["V", "2d", "1/3", "2/3", 0.5], ["V", "6k", 0.2337, 0, 0.2437], ["Ge", "6k", 0.3984, 0, 0.745], ["C", "1a", 0, 0, 0]], "relaxed_in": "r²SCAN", "starting_structure": "a guess, made by putting other elements into another crystal's structure, and relaxing or resizing it with learned potentials"}, "values": {"sites": {"V1": {"Vzz_1e21_V_per_m2": -4.46, "asymmetry": 0.0, "Vzz_axis": "along c (towards a neighbouring V)", "isotope": "51V", "quadrupole_coupling_size_MHz": 5.61, "highest_NQR_line_MHz": 1.2}, "V2": {"Vzz_1e21_V_per_m2": -3.85, "asymmetry": 0.0, "Vzz_axis": "along c (towards a neighbouring V)", "isotope": "51V", "quadrupole_coupling_size_MHz": 4.85, "highest_NQR_line_MHz": 1.04}, "V3": {"Vzz_1e21_V_per_m2": -2.21, "asymmetry": 0.62, "Vzz_axis": "towards a neighbouring C", "isotope": "51V", "quadrupole_coupling_size_MHz": 2.78, "highest_NQR_line_MHz": 0.572}, "Ge": {"Vzz_1e21_V_per_m2": -9.48, "asymmetry": 0.9, "isotope": "73Ge", "quadrupole_coupling_size_MHz": 45.0, "highest_NQR_line_MHz": 6.98}, "C": {"Vzz_1e21_V_per_m2": -0.37, "asymmetry": 0.0}}}, "ground_state": {"method": "r²SCAN", "program": "dft", "energy_above_hull_meV_per_atom": 0, "magnetic_order": "ferrimagnetic", "kind_of_order_is_decided_in_this_method": false}, "notes_on_the_results": {"notes": ["By Löwdin's projections, V1's d orbitals hold 4.09 electrons, and dxy + dx²−y² − (dxz + dyz)/2 − dz² is −0.14, with z along the axis of Vzz; V2's d orbitals hold 4.12 electrons, and dxy + dx²−y² − (dxz + dyz)/2 − dz² is −0.08, with z along the axis of Vzz; V3's d orbitals hold 3.98 electrons, and dxy + dx²−y² − (dxz + dyz)/2 − dz² is +0.03, with z along the axis of Vzz. These counts move charge from anions to cations, so they compare only between sites with like neighbours, and to about 0.03 electron. A positive imbalance makes Vzz more positive, but uneven p orbitals, which aren't counted, often outweigh it.", "At Ge and C, a coarser mesh of k-points may change the gradient by up to a quarter, or by 0.04 × 10²¹ V/m² where it is small.", "Where the asymmetry is near 1, Vzz's sign and axis say little.", "The remaining notes are on the crystal's structure and ground state.", "The magnetic order is undecided, since the lowest states are too close to rank with confidence. DFT often gives a metal weak moments that the real one lacks, so this one's may not be real."]}, "run_times": {"this_property": ["r²SCAN single point with electric field gradients, 2 runs (17 atoms, spin-polarised): 75 s (490 k-points) and 1.9 min (1,053 k-points) on 16 vCPUs (AMD EPYC).", "r²SCAN single point (17 atoms, 490 k-points, spin-polarised): 75 s on 16 vCPUs (AMD EPYC).", "Together these used 70 vCPU-minutes."]}}